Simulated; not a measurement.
{"property": "core-level binding energies and their shifts (XPS)", "surface": "zinc-blende ZnS(110), with one H₂S for each top Zn, a third of them split into SH and H", "species": "NH3 (ammonia), after a reaction on the surface. It has become NH4 (with H from the slab, with no bond to the surface). Within the slab 1 S–H bond opened.", "structure_from": "r²SCAN+rVV10 in our DFT code relaxed it, after a search with a learned potential. That search was for the whole adsorbate and met this product on the way, so other products may lie lower, and the barrier to it wasn't calculated. In that functional it lies at -0.97 eV from the clean slab and the free adsorbate.", "series": ["Core levels of the products of the adsorption of the hydrides of C, N, O and F on zinc-blende ZnS(110), with one H₂S for each top Zn, a third of them split into SH and H, changing the element", "Core levels of the products of the adsorption of NHx on zinc-blende ZnS(110), with one H₂S for each top Zn, a third of them split into SH and H, changing the number of H"], "slab": "The slab was cut from the bulk crystal, with 5 atomic layers and a bare, relaxed back. The lowest 2 are held. The top's arrangement is the lowest in DFT of several that annealing with the learned potential PET-MAD-S proposed. Here its cell has 30 Zn, 36 S, 15 H and N in all, on 1.22 nm², which makes 0.82 of the added species per nm². Its whole H₂S molecules would probably leave at the temperatures of deposition. The clean face is metastable, as a rearranged form of a slab of 78 atoms lies about 0.1 eV lower in r²SCAN+rVV10.", "definition": "A binding energy is the energy that takes one electron out of that atom's core shell, with the other electrons relaxed and the nuclei held, as in the main line of an X-ray photoelectron spectrum (XPS). It counts from the clean face's vacuum level, with the substrate's own lines held where they are on the clean face, as spectra are aligned in practice. A measured spectrum counts from the sample's Fermi level, and so lies several eV lower, so it's the distances between the lines here, the substrate's included, that compare with one. A shift is this line less the other, so that a positive one is a higher binding energy. Its initial-state part is the change in the depth of the shell's Kohn–Sham level without a hole, and its final-state part is the rest, which is negative where the hole is better screened. Satellites, multiplets and vibrations are left out.", "method": "Plane-wave PAW DFT in VASP 6.6.1, in r²SCAN, HSE06 and PBEsol, all on that one structure, with a cutoff of 450 eV, real-space projectors, Gaussian smearing of 0.05 eV, a shifted 2×2 mesh, and the Coulomb kernel cut off across the vacuum. The PAW files are Zn, S_GW, H and N_GW. Each energy is the difference of two self-consistent total energies, with and without the hole (ΔSCF). The hole is spherical and has no spin, and the rest of the core is frozen. The runs have no spin. The electron leaves the slab. Our own classical correction turns the thin slab, with a hole in every cell, into a thick solid with one hole. It treats the hole as a charge in a layered dielectric (after Komsa and Pasquarello, Phys. Rev. Lett. 110, 095505, 2013), whose permittivity is the slab's own answer to a field in r²SCAN. With a hole the bands' fillings are held, with few or no empty bands, so VASP's warnings of too few bands and of their order are expected. The energy is minimised until a step gains under 3 meV, or for at most 16 steps (twice, if those still gain over 30), in PBEsol from the ground state's orbitals, and then in each other functional from the last one's. That aims at the state which grows out of the ground state, though where the hole pulls an empty level down, electrons can drift into it. HSE06 took one point of that mesh, plus r²SCAN's change from there to the whole mesh. Charges are Bader's, from critic2, and count the hole's own. They're only a rough guide to a shift, since a hole makes its atom's basin swell, and the border between two atoms of one element moves easily. So a species' gain of Bader electrons overstates what the hole draws from the slab, most of all where its atom is bonded to the surface. A bond here is a distance within about 0.4 Å of the sum of two covalent radii.", "scale": "The calculation gives only differences, so each functional is made to match one measured line of each element, which no shift depends on: N 1s at 405.52 eV in NH3 gas (as given by Jana and Herbert, 2023); S 2p3/2 at 170.2 eV in H2S gas (as given by Jolly, 1980); Zn 2p3/2 at 1021.8 eV from the Fermi level in zinc (as given by the X-Ray Data Booklet), with HSE06 made to match r²SCAN on ZnMe2 gas instead. ", "known_errors": "Our lab check was on bare and ended faces of Si, Ge, diamond and SiC, small organic molecules on Si and Ge, and bare III–V faces. r²SCAN missed 31 measured shifts between two lines of one element in one sample by 0.12 eV on average, or 25% of their mean size (HSE06 by 0.12 eV and PBEsol by 0.14 eV), and by 0.6 at most, and had the right sign in 24 of the 25 of 0.2 eV or more. It missed 6 distances between lines of unlike elements by 0.17 eV on average, or 0.06% (HSE06 by 0.16 eV and PBEsol by 0.24 eV), and by 0.3 at most. In a change of those from one species or surface to another it missed by 0.23 eV, or 25% of the changes' mean size. That met our own marks. It had no case like this one, with such a species on this sort of substrate, so these values' errors may be larger. The scale of Zn is set in a metallic crystal, and carries over to other materials less well. On such scales r²SCAN's binding energies of gases were off from measurements by -0.1 to +0.1 eV for Sn, -1.2 to -0.3 eV for Ti, -1.1 to -0.3 eV for Cr, +0.3 to +0.4 eV for Fe and +0.2 to +0.9 eV for Co (at most 0.3%), and no other element was tested. A distance between such a line and another element's has that error too, and shifts between like compounds should be surer. On the molecules by which we chose the PAW files, r²SCAN's shifts differed on average from those of all-electron PySCF, whose whole core relaxes, by 0.04 eV for N (1%; 8 molecules; 0.02 eV in the final-state part alone), 0.29 eV for S (6%; 6 molecules; 0.05 eV in the final-state part alone) and 0.14 eV for Zn (6%; 3 molecules; 0.29 eV in the final-state part alone). In tests on a few insulators and semiconductors, a line moved by 0.03 eV on average and 0.16 at most with the holes twice as far apart, at the same coverage (21 holes, in PBEsol); by 0.03 eV on average and 0.10 at most with a thicker slab (9 holes, in PBEsol); by 0.01 eV on average and 0.08 at most with a finer k-mesh (15 holes, in PBEsol); by 0.03 eV on average and 0.13 at most with a cutoff of 600 eV and exact projectors (9 holes, in r²SCAN). Between our thin slabs of one compound, the distance of the substrate's own lines from each other varies by up to about 0.4 eV (0.7 in SrTiO₃). No shift of a surface species from a free molecule was checked against measurements, and such a one also has the error of the face's vacuum level. The lines are for this coverage, and include the field of the species in the other cells. In three PBEsol tests outside metals, a quarter of the coverage moved a line by 0.14 to 0.37 eV, or 14 to 27% of the species' change to the vacuum level. A line also depends on its structure: bonds 0.02 Å shorter moved one molecule's Hf 4f by 0.22 eV.", "substrate": {"about": "Its own lines are of a hole on one atom near the clean slab's middle, which is only 6 Å under its outermost atoms, moved by their initial-state shifts to the mean of that element's atoms there.", "binding_energy_eV": {"Zn 2p3/2": {"r²SCAN": 1026.57, "HSE06": 1026.63, "PBEsol": 1026.46}, "S 2p3/2": {"r²SCAN": 166.37, "HSE06": 166.36, "PBEsol": 166.47}}, "electronic_permittivity_in_the_slab's_middle_in_r²SCAN": 5.5, "change_of_the_vacuum_level_from_the_clean_face's_in_r²SCAN_eV": -0.94}, "lines": [{"line": "N 1s", "atom": "N1", "which_is": "N in NH4 (which has no bond to the surface), bonded to 4 H", "atoms_like_it_with_itself": 1, "bond_lengths_ang": {"H": [1.01, 1.03, 1.04, 1.06]}, "hydrogen_bonds": ["donated to S, 2.08 Å from the H", "donated to S, 2.25 Å from the H", "donated to S, 2.32 Å from the H"], "height_over_the_clean_face's_outermost_heavy_atom_ang": 1.0, "binding_energy_eV": {"r²SCAN": 407.1, "HSE06": 407.21, "PBEsol": 406.87}, "shifts": [{"from": "free NH3's N bonded to 3 H", "eV": {"r²SCAN": 1.58, "HSE06": 1.69, "PBEsol": 1.35}, "initial-state_part_in_r²SCAN_eV": 3.94, "final-state_part_in_r²SCAN_eV": -2.36}], "in_r²SCAN": {"bader_charge_without_and_with_the_hole_e": [-1.27, -1.32], "species'_gain_of_bader_electrons_with_the_hole": 0.35, "correction_for_the_hole's_images_already_included_eV": 2.71}}, {"line": "S 2p3/2", "atom": "S2", "which_is": "surface S bonded to 3 Zn", "atoms_like_it_with_itself": 1, "bond_lengths_ang": {"Zn": [2.29, 2.32, 2.37]}, "hydrogen_bonds": ["accepted from S, 2.39 Å from the H", "accepted from N, 2.08 Å from the H"], "height_over_the_clean_face's_outermost_heavy_atom_ang": -2.0, "binding_energy_eV": {"r²SCAN": 166.11, "HSE06": 166.09, "PBEsol": 166.25}, "shifts": [{"from": "the substrate's own line", "eV": {"r²SCAN": -0.26, "HSE06": -0.27, "PBEsol": -0.23}, "initial-state_part_in_r²SCAN_eV": -0.39, "final-state_part_in_r²SCAN_eV": 0.13}], "in_r²SCAN": {"bader_charge_without_and_with_the_hole_e": [-0.99, -0.62], "correction_for_the_hole's_images_already_included_eV": 2.44}}], "agreement_of_the_functionals": {"shifts_whose_sign_they_agree_on": 2, "shifts_whose_sign_they_disagree_on": 0, "their_mean_span": "0.19 eV, or 20% of the shifts' mean size"}, "clean_face's_top_atoms'_binding_energies_in_r²SCAN_eV": ["S bonded to 2 H and Zn, 0.1 Å deep: 168.48", "S bonded to H and Zn, 0.0 Å deep: 166.49", "S bonded to H and 3 Zn, 2.2 Å deep: 167.68", "S bonded to 3 Zn, 1.9 Å deep: 166.10", "S bonded to 4 Zn, 3.8 Å deep: 166.49"], "structure": {"about": "In Å, with z along the outward normal. The atoms with lines are numbered, and the rest of the species and the slab's nearest atoms follow.", "cell_ang": [[11.391, 0.0, 0.0], [0.0, 10.739, 0.0], [0.0, 0.0, 22.0]], "atoms": ["N1 0.00 0.00 0.00", "S2 0.65 0.07 -3.01", "H 0.47 -0.05 -0.95", "H 0.68 -0.02 0.75", "H -0.53 0.90 -0.02", "H -0.62 -0.83 0.02", "H 1.58 -1.79 -1.82", "S -1.51 2.64 -1.04", "Zn 2.59 1.28 -3.17", "Zn 0.69 -1.27 -4.90", "S -1.40 -2.78 -0.97", "Zn -1.33 1.36 -3.01", "H -0.66 3.64 -1.35", "H -1.15 -3.84 -0.19", "S 2.55 -2.54 -1.20", "S 2.49 2.76 -1.16", "H 3.51 -1.68 -1.70"]}, "run_times": ["the ground state of a slab in VASP, in PBEsol and then r²SCAN, with its answer to a field (82 atoms): 2,427 s on 16 vCPUs (AMD EPYC).", "the ground state of a slab in VASP, in PBEsol and then r²SCAN and then HSE06 (82 atoms): 1,296 s on 16 vCPUs (AMD EPYC).", "a core hole of a slab in VASP, in PBEsol and then r²SCAN, 2 runs (82 atoms): 286 to 320 s each on 16 vCPUs (AMD EPYC, Intel Xeon).", "a core hole of a slab in VASP, in PBEsol and then r²SCAN and then HSE06, 2 runs (82 atoms): 890 to 2,674 s each on 16 vCPUs (AMD EPYC)."]}